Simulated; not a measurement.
{"formula": "Pd4Cu3Au2", "space_group": "C2/m", "property": "electric field gradients and quadrupole couplings", "method": {"name": "r²SCAN", "program": "our DFT code", "known_error": "These runs use's own PAW data, which differ from the ground state's."}, "notes": ["The gradients are for atoms at rest. Vzz is the tensor's principal value of largest size. A coupling is the size of eQVzz/h, for the isotope's tabulated quadrupole moment Q (Stone, IAEA, INDC(NDS)-0833, 2021). A site's number counts its element's sites in the structure's order.", "Spin–orbit coupling is left out, which can move the gradients at and beside Au. In our tests it moved some heavy elements' by next to nothing, and Bi's in Bi₂Se₃ by over half."], "caution": "Some of these results are doubtful; see the notes after them.", "values": {"sites": {"Pd1": {"Vzz_1e21_V_per_m2": 0.53, "asymmetry": 0.87, "isotope": "105Pd", "quadrupole_coupling_size_MHz": 8.49, "highest_NQR_line_MHz": 2.3}, "Pd2": {"Vzz_1e21_V_per_m2": 1.04, "asymmetry": 0.5, "isotope": "105Pd", "quadrupole_coupling_size_MHz": 16.6, "highest_NQR_line_MHz": 4.75}, "Cu1": {"Vzz_1e21_V_per_m2": 0.18, "asymmetry": 0.94, "isotope": "63Cu", "quadrupole_coupling_size_MHz": 0.967, "highest_NQR_line_MHz": 0.55}, "Cu2": {"Vzz_1e21_V_per_m2": 0.87, "asymmetry": 0.43, "isotope": "63Cu", "quadrupole_coupling_size_MHz": 4.61, "highest_NQR_line_MHz": 2.37}, "Au": {"Vzz_1e21_V_per_m2": -5.44, "asymmetry": 0.91, "Vzz_axis": "at 83° to its shortest bond (to Cu)", "isotope": "197Au", "quadrupole_coupling_size_MHz": 71.9, "highest_NQR_line_MHz": 40.6}}}, "structure": {"cell": {"a": 8.652, "b": 3.934, "c": 8.12, "beta": 109.9}, "sites": [["Pd", "4i", 0.0155, 0, 0.3425], ["Pd", "4i", 0.3381, 0, 0.1124], ["Cu", "2a", 0, 0, 0], ["Cu", "4i", 0.3418, 0, 0.4427], ["Au", "4i", 0.3232, 0, 0.7673]], "relaxed_in": "r²SCAN", "starting_structure": "a calculated one from the Alexandria database"}, "ground_state": {"method": "r²SCAN", "program": "our DFT code", "energy_above_hull_meV_per_atom": 23, "magnetic_order": "none"}, "notes_on_the_results": {"notes": ["By Löwdin's projections in our DFT code, Au's d orbitals hold 9.73 electrons, and dxy + dx²−y² − (dxz + dyz)/2 − dz² is 0.00, with z along the axis of Vzz. These counts move charge from anions to cations, so they compare only between sites with like neighbours, and to about 0.03 electron. A positive imbalance makes Vzz more positive, but uneven p orbitals, which aren't counted, often outweigh it.", "The gradient at Pd1 and Pd2 is what is left of large parts that cancel. In our repeats of gradients over 0.3 × 10²¹ V/m² that passed our other checks, our DFT code's and VASP's sizes differed by over a quarter at 3 of 36 sites of Pd.", "The gradient at Au is less sure than the known error says. Those of linear gold(I) were 11 to 38% too small, and those of square-planar gold(III) up to 1.9 mm/s off, most of all where the measured one is near zero.", "At Pd1, Pd2, Cu1 and Cu2, a coarser mesh of k-points may change the gradient by up to a quarter, or by 0.04 × 10²¹ V/m² where it is small.", "Where the asymmetry is near 1, Vzz's sign and axis say little."]}, "run_times": {"this_property": ["Our DFT code, r²SCAN single point with electric field gradients (9 atoms, 3,267 k-points): 33 s on 16 vCPUs (Intel Xeon).", "Our DFT code, r²SCAN single point with electric field gradients on a coarser k-mesh as a check (9 atoms, 1,512 k-points): 2.6 min on 4 vCPUs (Intel Xeon).", "Our DFT code, r²SCAN single point (9 atoms, 675 k-points): 26 s on 16 vCPUs (AMD EPYC).", "Together these used 26 vCPU-minutes."]}}